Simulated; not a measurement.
{"formula": "Na3SbS4", "space_group": "P-42_1c", "property": "the electronic and static permittivities, Born charges and optical vibrations at Γ", "method": {"name": "the dielectric response, starting from the crystal as relaxed in revPBE+D3", "program": "our DFT code", "run_in": "revPBE+D3", "as_run": ["Our DFT code calculated the response to a field and the vibrations at Γ by perturbation theory in revPBE+D3, for the relaxed crystal. The k-mesh may be coarse for the vibrations. It wasn't refined further, since a small error in their forces would change the static permittivity by under 4%."], "by_quantity": ["birefringence: revPBE+D3, of the electrons alone, at long wavelengths; in size", "refractive index: revPBE+D3, of the electrons alone, at long wavelengths"], "in_general": "Perturbation theory gives the electronic permittivity and, except in most magnets, the Born charges. Where it can't take the ground state's functional, another stands in. Harmonic vibrations give the ions' part. Against measurements, r²SCAN's electronic permittivity was typically 5% off (HSE06's 2%), at worst 31% high or 66% low, and the top frequency 3%. Across 120 crystals, r²SCAN's static permittivity was typically 4% off below 20, and 21% above. Our DFT code gives the electrons' response and force constants. A repeat uses VASP. Our own scripts take slopes where runs give only forces or Berry phases, impose symmetry and sum rules, find the modes, and apply Gonze and Lee's formulas."}, "notes": ["Our DFT code calculated the response to a field and the vibrations at Γ by perturbation theory in revPBE+D3, for the relaxed crystal. The k-mesh may be coarse for the vibrations. It wasn't refined further, since a small error in their forces would change the static permittivity by under 4%."], "structure": {"cell": {"a": 6.985, "c": 7.042}, "sites": [["Na", "2a", 0, 0, 0], ["Na", "4d", 0, 0.5, 0.0392], ["Sb", "2b", 0, 0, 0.5], ["S", "8e", 0.1829, 0.2071, 0.308]], "relaxed_in": "revPBE+D3", "starting_structure": "a measured one from the Crystallography Open Database"}, "values": {"electronic_permittivity": 5.09, "static_permittivity": 10.4, "refractive_index": 2.255, "birefringence": 0.007, "lowest_optical_vibration_at_Γ_in_cm⁻¹": 27, "highest_vibration_at_Γ_without_the_longitudinal_shift_in_cm⁻¹": 385, "highest_vibration_at_Γ_with_the_longitudinal_shift_in_cm⁻¹": 393}, "notes_on_the_results": {"notes": ["Electronic permittivity ε∞, with the ions held: 5.10 in the plane of a and b and 5.07 along c, with a mean of 5.09. Well below the gap and above the vibrations, the mean gives a refractive index of 2.255, and the birefringence is 0.007, with the lower index for a field along c.", "Born charges in e, as means over directions: Na1 +1.24, Na2 +1.21, Sb +3.13, S −1.70 (principal values −2.07, −1.53 and −1.50).", "Static permittivity, with the ions free and the cell held: 10.5 in the plane of a and b and 10.2 along c, with a mean of 10.4. Of the 5.33 that the ions add to the mean, 0.92 comes from the vibration at 214 cm⁻¹ (kinetic energy 54% Na and 45% S), 0.89 from that at 82 cm⁻¹ (59% Na, 26% Sb and 16% S) and 0.74 from that at 205 cm⁻¹ (54% S and 44% Na). The polar vibrations' mean frequency, weighted by what each adds and taken over inverse squares, is 121 cm⁻¹.", "Optical vibrations at Γ, without the longitudinal shift, run from 27 to 385 cm⁻¹, and number 45. The lowest one's kinetic energy is 62% Na and 37% S, and the highest one's 72% S and 25% Sb. With the field that a long polar wave brings, the highest frequency in any direction is 393 cm⁻¹."]}, "run_times": {"this_calculation": ["Our DFT code, revPBE+D3 DFPT Γ-point phonons, permittivity and Born charges with their ground state (16 atoms, 48 k-points, further k-points of its own for the field's response): 52 s on 16 vCPUs (Intel Xeon)."]}}